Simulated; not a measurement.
{"formula": "V2IrSi2", "space_group": "P4/mbm", "property": "plasma frequency and Fermi velocity", "method": {"name": "r²SCAN", "program": "The DFT code and BoltzTraP2 26.3.1", "known_error": "In our tests on 28 metals, its plasma frequencies missed the measured ones by 13% in the median and were mostly too high, most of all in the magnets Fe and FeSn, at 1.7 and 2.6 times the measured."}, "notes": ["BoltzTraP2 interpolated the bands from 1596 irreducible k-points. The sums over the Fermi surface are at 300 K, without spin–orbit coupling. The plasma frequency is Drude's, unscreened. All electrons are taken to have one mean free path λ, which isn't calculated. Correlations that make electrons heavier are left out.", "These are the figures of the magnetic order that is given, and can change much with that order.", "The remaining notes are on the crystal's structure and ground state.", "r²SCAN can give a metal moments that are too large, or that the real one lacks, and can choose the wrong order."], "structure": {"cell": {"a": 6.027, "c": 3.798}, "sites": [["V", "4g", 0.1629, 0.6629, 0], ["Ir", "2b", 0, 0, 0.5], ["Si", "4h", 0.3624, 0.8624, 0.5]], "relaxed_in": "r²SCAN", "starting_structure": "a calculated one from the Alexandria database"}, "values": {"plasma_frequency_eV": 1.84, "rms_fermi_velocity_1e5_m_per_s": 2.32, "resistivity_times_mean_free_path_1e-16_ohm_m2": 35.9, "lowest_plasma_frequency_eV": 1.58, "highest_plasma_frequency_eV": 2.26, "resistivity_times_mean_free_path_along_best_axis_1e-16_ohm_m2": 23.9, "resistivity_times_mean_free_path_along_worst_axis_1e-16_ohm_m2": 47.9}, "ground_state": {"method": "r²SCAN", "program": "dft", "energy_above_hull_meV_per_atom": 76, "magnetic_order": "antiferromagnetic"}, "notes_on_the_results": {"notes": ["The plasma frequency is 1.58 eV in the ab plane and 2.26 along c, with a root mean square of 1.84. On their own k-mesh, these sums have 0.33 states per eV and atom at the Fermi level.", "The resistivity times λ is 47.9 × 10⁻¹⁶ Ω m² in the ab plane and 23.9 along c, with a harmonic mean of 35.9."]}, "run_times": {"this_property": ["r²SCAN single point with band energies, 8 runs (10 atoms, 576 k-points, spin-polarised): from 17 s (bands at 250 k-points) to 29 s (bands at 637 k-points) on 16 vCPUs, summing to 3.1 min.", "BoltzTraP2, band interpolation and Boltzmann transport, 4 runs (10 atoms, 10 bands): from 6 s (97 irreducible k-points) to 19 s (1,596 irreducible k-points) on 4 vCPUs (Intel Xeon), summing to 40 s.", "Together these used 53 vCPU-minutes."]}}